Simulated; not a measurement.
{"formula": "La2Si2O7", "space_group": "P2_1/c", "property": "a calculation that gave no result", "of": {"calculation": "a core-hole calculation", "settings": {"element": "La", "functional": "hse06"}}, "method": {"name": "a core-hole calculation in HSE06, for the crystal as relaxed in r²SCAN", "program": "dft"}, "notes": ["The remaining notes are on the crystal's structure and ground state.", "The gap in r²SCAN is typically 20 to 30% too narrow, by our tests."], "caution": "The crystal's structure or ground state is in some doubt; see the notes after the results.", "structure": {"cell": {"a": 5.444, "b": 8.794, "c": 14.23, "beta": 112.09}, "sites": [["La", "4e", 0.0201, 0.189, 0.2673], ["La", "4e", 0.346, 0.1097, 0.5891], ["Si", "4e", 0.2945, 0.7431, 0.028], ["Si", "4e", 0.4113, 0.5094, 0.6795], ["O", "4e", 0.0754, 0.6529, 0.0598], ["O", "4e", 0.2277, 0.7339, 0.9077], ["O", "4e", 0.2462, 0.5856, 0.7417], ["O", "4e", 0.2738, 0.035, 0.7538], ["O", "4e", 0.3345, 0.1683, 0.1734], ["O", "4e", 0.3315, 0.5821, 0.5668], ["O", "4e", 0.4294, 0.1445, 0.4208]], "relaxed_in": "r²SCAN", "starting_structure": "a calculated one from the Materials Project"}, "ground_state": {"method": "r²SCAN", "program": "dft", "energy_above_hull_meV_per_atom": 5, "magnetic_order": "none"}, "notes_on_the_results": {"notes": ["It was stopped before it finished.", "The remaining notes are on the crystal's structure and ground state.", "The crystal lies 5 meV per atom above another structure of this formula, in space group P4_1."]}, "run_times": {"this_calculation": ["HSE06 single point (44 atoms, 6 k-points): 33 s on 16 vCPUs (AMD EPYC).", "r²SCAN DFPT permittivity and Born charges with their ground state (44 atoms, 20 k-points, further k-points of its own for the field's response): 27 s on 16 vCPUs (AMD EPYC).", "pydefect, image-charge correction: 1 s on 4 vCPUs (Intel Xeon).", "HSE06 ΔSCF core-level binding energy from a ground state and a spin-polarised core-hole run, unfinished (88 atoms, 3 k-points): 6.0 h on 32 vCPUs (AMD EPYC).", "Together these used 192 vCPU-hours."]}}